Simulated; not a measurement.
{"formula": "K2TlInSe4", "space_group": "I-4", "property": "Bader charges", "method": {"name": "r²SCAN+rVV10, with Bader's analysis of the density", "program": "our DFT code", "known_error": "In our tests on over 100 crystals, our DFT code's and VASP's mean charges of an element differed by 0.01 e in the median, and by about 0.3 e at most, in perchlorates, where our DFT code's match a calculation with all the electrons."}, "notes": ["A Bader charge is not an oxidation state: in a salt it's usually smaller, and in an alloy it also counts how the atoms share the space.", "Our own script averages the atoms' charges, and gives any maximum of the density on a bond between two like atoms of a non-metal or metalloid to those atoms.", "The values leave out spin–orbit coupling.", "The remaining notes are on the crystal's structure and ground state.", "The gap in r²SCAN+rVV10 is typically 20 to 30% too narrow, by our tests."], "structure": {"cell": {"a": 7.619, "c": 8.837}, "sites": [["K", "2a", 0, 0, 0], ["K", "2c", 0, 0.5, 0.25], ["Tl", "2b", 0, 0, 0.5], ["In", "2d", 0, 0.5, 0.75], ["Se", "8g", 0.1862, 0.2549, 0.6273]], "relaxed_in": "r²SCAN+rVV10", "starting_structure": "a calculated one from the Alexandria database"}, "values": {"mean_charges_e": {"K": 0.83, "Tl": 0.75, "In": 1.13, "Se": -0.88}, "mean_basin_volumes_Å3": {"K": 23.1, "Tl": 26.1, "In": 21.3, "Se": 40.7}}, "ground_state": {"method": "r²SCAN+rVV10", "program": "our DFT code", "energy_above_hull_meV_per_atom": 58, "magnetic_order": "none"}, "run_times": {"this_property": ["Our DFT code, r²SCAN+rVV10 single point with Bader charges (8 atoms, 192 k-points): 47 s on 4 vCPUs (Intel Xeon)."]}}